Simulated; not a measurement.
{"formula": "Eu2Co(BO3)2", "space_group": "C2/m", "property": "magnetic ordering temperature, exchange couplings and magnons", "method": {"name": "r²SCAN+U (U = 2.3 eV on Co and 5.4 eV on Eu) linear response, with a classical Monte Carlo", "program": "The DFT code and UppASD 6.0.2", "known_error": "For each of ten metals of 3d elements in our tests, it gave too high an ordering temperature, by a factor of up to two, and for SrFeO₃ by four."}, "notes": ["These values belong to the calculated collinear order, which may well not be the real one, and another order would have others.", "The spins are turned slightly, with all the electrons free to relax, and the energy is mapped on E = −Σ J e·e over pairs of unit vectors, so a positive J favours parallel spins.", "The response is on a k-mesh of 144 points, with 122 empty bands and a smearing of 0.05 eV.", "The Curie–Weiss temperature is much rougher than an ordering temperature, and can have the wrong sign where couplings compete.", "A coupling's neighbours are the number of such pairs that an atom of its first site has, on average.", "The remaining notes are on the crystal's structure and ground state.", "r²SCAN can make the volume of a compound of divalent Eu 5% too small.", "r²SCAN+U can choose the wrong magnetic order, or give one to a crystal that really has none."], "caution": "Some of these results are doubtful; see the notes after them.", "values": {"curie_temperature_K": 29, "mean_field_temperature_K": 60, "curie_weiss_temperature_K": -11, "model_keeps_the_order": true, "magnon_bandwidth_meV": null, "mean_spins_with_what_they_induce_μB": {"Eu": 6.98, "Co": 2.97}, "chief_couplings": [{"pair": "Eu–Co", "distance_Å": 3.19, "neighbours": 1, "spins": "opposed", "J_meV": -6.95}, {"pair": "Eu–Co", "distance_Å": 3.53, "neighbours": 2, "spins": "opposed", "J_meV": -1.33}, {"pair": "Eu–Co", "distance_Å": 3.73, "neighbours": 1, "spins": "opposed", "J_meV": -0.34}, {"pair": "Eu–Eu", "distance_Å": 3.37, "neighbours": 1, "spins": "parallel", "J_meV": 3.2}, {"pair": "Eu–Eu", "distance_Å": 3.79, "neighbours": 2, "spins": "parallel", "J_meV": 0.89}, {"pair": "Co–Co", "distance_Å": 5.1, "neighbours": 2, "spins": "parallel", "J_meV": -2.57}, {"pair": "Co–Co", "distance_Å": 6.07, "neighbours": 2, "spins": "parallel", "J_meV": -0.35}]}, "structure": {"cell": {"a": 9.073, "b": 5.098, "c": 6.072, "beta": 117.66}, "sites": [["Eu", "4i", 0.2059, 0, 0.6934], ["Co", "2a", 0, 0, 0], ["B", "4i", 0.4506, 0, 0.2442], ["O", "4i", 0.2819, 0, 0.1566], ["O", "8j", 0.039, 0.2675, 0.2877]], "relaxed_in": "r²SCAN+U (U = 2.3 eV on Co)", "starting_structure": "a calculated one from the Open Quantum Materials Database"}, "ground_state": {"method": "r²SCAN+U", "program": "dft", "energy_above_hull_meV_per_atom": 82, "magnetic_order": "ferrimagnetic", "kind_of_order_is_decided_in_this_method": false}, "notes_on_the_results": {"notes": ["In this calculation it is an insulator.", "All of one atom's couplings add up to: Eu +16.2, Co +14.2 meV. In such a sum each counts as positive where it favours this order. The model fades them out between 7 and 14 Å, and each sum is of the faded ones, though the chief couplings are given whole. In the model, parallel spins lie 13 meV per spin above this order, with the structure held.", "This order isn't quite stable in the model, but cooling it in UppASD finds nothing that is lower by a thousandth of its energy.", "In one direction its order has next to no stiffness, since its layers or chains are hardly coupled or since couplings cancel, and a lone layer or chain of such spins never quite orders. So the Monte Carlo's figure is only an estimate: the temperature at which the order spreads across the finite sample that was simulated, or across one of its layers. Whether and where the real crystal orders would depend on its anisotropy and on quantum fluctuations, which are left out. In a ferrimagnet the Curie–Weiss temperature describes only the susceptibility far above the transition, and says little about the transition itself.", "Since this order isn't stable in the model, it has no magnons.", "In our tests this response put near neighbours' couplings up to about 4 meV too far in favour of the order that it started from. With couplings as weak as these, that can decide whether the order is stable, and raise its temperature and its magnons' energies and speeds.", "The remaining notes are on the crystal's structure and ground state.", "The lowest calculated mixture of competing phases rests on the fitted energy of Co, with which that metal's compounds are usually off by 0.1 eV for each of its atoms, and seldom by over 0.3. Alloys and other metal-rich compounds of Co are left out in r²SCAN+U, and one of them might lower the mixture.", "Going by its formulas, the lowest mixture of competing phases holds more trivalent Eu than the crystal does. r²SCAN binds that ion too weakly, and so puts the crystal too low against that mixture.", "The magnetic order is undecided, since the lowest states are too close to rank with confidence.", "The ground state's Fermi level lies about 0.2 eV below a gap of about 1.0 eV, with 1 hole between them for every 11 atoms. r²SCAN puts europium's filled 4f states too high, which often closes a gap, and then makes its magnetic order unreliable. In that functional the crystal's electrons nearly fill whole bands, so the real one may well be a semiconductor."]}, "run_times": {"this_property": ["r²SCAN+U single point (11 atoms, 120 k-points, spin-polarised, light settings): 18 s on 4 vCPUs (Intel Xeon).", "r²SCAN+U single point with exchange couplings (11 atoms, 144 k-points, spin-polarised): 3.6 min on 16 vCPUs (Intel Xeon).", "UppASD, classical Heisenberg Monte Carlo temperature scan with the model's ground state (3 spins and 415 couplings per cell, supercells of some thousands of spins): 27 s on 16 vCPUs (AMD EPYC).", "Together these used 67 vCPU-minutes."]}}